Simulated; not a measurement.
{"formula": "InAsO4·H2O", "space_group": "P-1", "property": "relaxed structure and formation energy", "method": {"name": "r²SCAN", "program": "dft", "known_error": "On oxides and halides in our tests, it missed measured formation enthalpies by 0.07 eV per atom and volumes by 1% on average. Its competing phases and elements may have used any of our builds. Put on one zero, their energies agreed within 0.13 meV per atom in nine of ten, but about one magnetic run in fifty ended in another state."}, "notes": ["The hull is built from a list of measured and predicted phases of these elements, in the same method. Most of those were relaxed by a learned potential and then loosely by DFT, which in a few left the potential's cell as it was.", "The formation energy leaves out zero-point energy, which matters with so much hydrogen.", "A label such as H1 counts that element's sites, in the structure's order.", "Our list of phases has no other structure of this formula, so none was compared.", "The gap in r²SCAN is typically 20 to 30% too narrow, by our tests."], "values": {"formation_energy_eV_per_atom": -1.424, "energy_above_hull_meV_per_atom": 0, "cohesive_energy_eV_per_atom": 4.11, "band_gap_eV": 3.17, "gap_is_direct": false, "least_direct_gap_eV": 3.25, "density_g_per_cm3": 4.56, "volume_Å3_per_atom": 11.0, "magnetic_order": "none", "dimensions_of_bonding": 3, "is_polar": false, "nearest_neighbours_Å": {"H–O": 0.98, "As–O": 1.66, "In–O": 2.09}, "neighbours": {"In": "6 O at 2.09 to 2.22 Å [InO₆ octahedron, angles 75 to 101°]", "H1 and H2": "1 O at 0.98 Å, facing 1 O at 1.75 to 1.80 Å (O–H···O 157 to 163°)", "As": "4 O (1 at 1.66, 2 at 1.69 and 1 at 1.72 Å) [AsO₄ tetrahedron, angles 105 to 115°]", "O1, O3 and O5": "1 As at 1.66 to 1.69 Å and 1 In at 2.09 to 2.14 Å (As–O–In 128 to 134°)", "O2": "1 As at 1.72 Å and 2 In at 2.20 and 2.22 Å", "O4": "2 H at 0.98 Å (109° apart) and 1 In at 2.17 Å"}, "shortest_distances_of_other_pairs_Å": {"In–In": 3.5}, "lowest_mixture_of_other_formulas": [{"formula": "InAsO4·2H2O", "space_group": "P2_1/c", "share_of_atoms": 0.667, "formation_energy_eV_per_atom": -1.336, "structure_is_by_analogy": true}, {"formula": "InAsO4", "space_group": "Pbcn", "share_of_atoms": 0.333, "formation_energy_eV_per_atom": -1.599, "structure_is_from": "our own calculations"}], "energy_above_that_mixture_meV_per_atom": 0}, "measured": ["Measured at an unlisted temperature: a = 5.500 Å, b = 5.720 Å, c = 6.685 Å, α = 98.90°, β = 94.60° and γ = 107.55° (Kolitsch and Schwendtner, Acta Crystallographica C, 2005; COD 2015029). The relaxed volume is 0.8% larger. In the measured cell, the relaxed fractional coordinates put every atom but H within 0.04 Å of its measured place, and every H within 0.33 Å. A measured place of H is often rough, above all where it was found with X-rays, which hardly see H and put it too near the atom that it is bonded to.", "Measured on InAsO4(H2O) (triclinic): density 4.598 g/cm³ (calculated from X-ray cell)."], "structure": {"cell": {"a": 5.522, "b": 5.707, "c": 6.715, "alpha": 98.67, "beta": 94.57, "gamma": 107.32}, "sites": [["In", "2i", 0.1328, 0.2271, 0.219], ["H", "2i", 0.3927, 0.8622, 0.2608], ["H", "2i", 0.428, 0.8834, 0.7905], ["As", "2i", 0.2367, 0.3795, 0.7432], ["O", "2i", 0.0557, 0.262, 0.5194], ["O", "2i", 0.1453, 0.1522, 0.889], ["O", "2i", 0.1831, 0.6417, 0.8548], ["O", "2i", 0.4177, 0.0416, 0.2703], ["O", "2i", 0.4459, 0.5661, 0.2607]], "relaxed_in": "r²SCAN", "before_relaxation": {"source": "a measured one from the Crystallography Open Database", "space_group": "P-1", "cell": {"a": 5.5, "b": 5.72, "c": 6.685, "alpha": 98.9, "beta": 94.6, "gamma": 107.55}, "sites": [["In", "2i", 0.1326, 0.2285, 0.219], ["H", "2i", 0.399, 0.9, 0.26], ["H", "2i", 0.468, 0.913, 0.763], ["As", "2i", 0.2355, 0.3786, 0.7442], ["O", "2i", 0.0551, 0.2604, 0.5186], ["O", "2i", 0.146, 0.1512, 0.8888], ["O", "2i", 0.179, 0.6381, 0.8555], ["O", "2i", 0.4121, 0.0384, 0.2689], ["O", "2i", 0.4466, 0.5638, 0.2615]]}}, "notes_on_the_results": {"notes": ["DFT reaches this structure both by itself and after a learned potential has taken the relaxation's first steps. No distortion of lower symmetry was looked for, except any that an order of spins or orbitals brings, so the crystal may be unstable against one.", "Through its 6 O, In shares an edge with 1 In, and corners with 5 As. Through its 4 O, As shares corners with 5 In.", "The formation energy is relative to tetragonal In, H₂ molecules, black As (not its usual form) and O₂ molecules.", "No moments survive from a start with parallel spins.", "The band gap is indirect, from the zone-boundary point k = (0.5, 0, −0.5) to Γ. The least direct gap lies at Γ. Here k is in the reciprocal axes of the conventional cell."]}, "run_times": {"relaxation_and_ground_state": ["r²SCAN single point, 3 runs (18 atoms): from 7 s (48 k-points, spin-polarised) to 12 s (216 k-points) on 16 vCPUs (AMD EPYC), summing to 28 s.", "r²SCAN relaxation, 2 runs (18 atoms): 9 s (36 k-points, 9 steps) and 11 s (48 k-points, 7 steps) on 16 vCPUs (AMD EPYC).", "r²SCAN single point with band energies (18 atoms, 48 k-points, bands at 197 k-points): 14 s on 16 vCPUs (AMD EPYC).", "r²SCAN single point with band energies, 2 runs (18 atoms, 48 k-points): 11 s (bands at 29 k-points) and 11 s (bands at 15 k-points) on 4 vCPUs (AMD EPYC).", "Together these used 18 vCPU-minutes."]}}